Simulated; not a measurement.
{"formula": "NbRh3", "space_group": "Pm-3m", "property": "relaxed structure and ground state", "method": {"name": "optB86b-vdW", "program": "VASP 6.6.1", "in_general": "The crystal is relaxed with density functional theory in VASP, a plane-wave PAW code, using optB86b-vdW, a nonlocal van der Waals functional, with spin. DFT starts from a learned potential's guess (PET-MAD or PET-OMat) where that lies near the starting structure, and from the starting structure too where the guess goes far. A few collinear magnetic orders are tried wherever a moment survives, and the relaxation keeps the starting symmetry unless such an order lowers it. All this is at 0 K, for perfectly ordered crystals, without zero-point energy, spin–orbit coupling or a Hubbard U. VASP gives the energies, forces and stresses, and our own optimiser moves the atoms and the cell, with the stress corrected for the finite cutoff."}, "structure": {"cell": {"a": 3.869}, "sites": [["Nb", "1a", 0, 0, 0], ["Rh", "3c", 0, 0.5, 0.5]], "relaxed_in": "optB86b-vdW", "starting_structure": "a measured one from the Crystallography Open Database", "before_relaxation": {"space_group": "Pm-3m", "cell": {"a": 3.857}, "sites": [["Nb", "1a", 0, 0, 0], ["Rh", "3c", 0, 0.5, 0.5]]}}, "values": {"volume_Å3_per_atom": 14.48, "density_g_per_cm3": 11.52, "formation_energy_eV_per_atom": -0.542, "band_gap_eV": 0.0, "magnetic_order": "none"}, "measured": ["Measured at an unlisted temperature: a = 3.857 Å (Transactions of the Metallurgical Society of AIME 230, 1250, 1964; COD 1539040). The relaxed volume is 0.9% larger."], "notes_on_the_results": {"notes": ["Relaxed NbRh₃: space group Pm-3m, 4 atoms in the primitive cell, 14.48 Å³ per atom, 11.52 g/cm³", "Neighbours: Nb has 12 Rh at 2.74 Å [cuboctahedron]. Rh has 4 Nb at 2.74 Å and 8 Rh at 2.74 Å [cuboctahedron]. The shortest Nb–Nb distance is 3.87 Å.", "Formation energy: −0.542 eV per atom, from bcc Nb (space group Im-3m) and fcc Rh (space group Fm-3m).", "Magnetism: no moments. No lower state came from starting with parallel spins.", "Band gap (optB86b-vdW): none, so it is a metal. The density of states at the Fermi level, averaged over about 0.1 eV, is 0.54 per eV per atom."]}, "run_times": {"this_calculation": ["VASP, optB86b-vdW single point, 3 runs (4 atoms, light settings): from 19 s (500 k-points) to 39 s (500 k-points, spin-polarised) on 16 vCPUs (AMD EPYC), summing to 80 s.", "The learned potential PET-OMat, finite-difference Hessian to precondition DFT's relaxation, 2 runs (4 atoms): 7 to 9 s each on 4 vCPUs (AMD EPYC).", "VASP, optB86b-vdW relaxation, 2 runs (4 atoms, 3 steps): 61 s (500 k-points) and 1.8 min (2,048 k-points) on 16 vCPUs (AMD EPYC).", "VASP, optB86b-vdW single point with band energies (4 atoms, 686 k-points, bands at 85 k-points): 43 s on 16 vCPUs (AMD EPYC).", "Together these used 79 vCPU-minutes."]}}